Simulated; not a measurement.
{"formula": "TlAsF4", "space_group": "C2", "property": "Bader charges", "method": {"name": "r²SCAN, with Bader's analysis of the density", "program": "our DFT code", "known_error": "In our tests on over 100 crystals, our DFT code's and VASP's mean charges of an element differed by 0.01 e in the median, and by about 0.3 e at most, in perchlorates, where our DFT code's match a calculation with all the electrons."}, "notes": ["Sites are numbered by element in the order of the structure's list, and are given only where an element's atoms differ by 0.05 e or more.", "A Bader charge is not an oxidation state: in a salt it's usually smaller, and in an alloy it also counts how the atoms share the space.", "Our own script averages the atoms' charges, and gives any maximum of the density on a bond between two like atoms of a non-metal or metalloid to those atoms.", "The values leave out spin–orbit coupling.", "The remaining notes are on the crystal's structure and ground state.", "Without spin–orbit coupling, the gap in r²SCAN of a halide of Tl or Pb is typically about 10% too narrow.", "With spin–orbit coupling a gap in r²SCAN is usually too narrow, so it needn't be nearer the real one than the gap without."], "structure": {"cell": {"a": 7.922, "b": 4.746, "c": 6.311, "beta": 108.94}, "sites": [["Tl", "2a", 0, 0, 0], ["As", "2b", 0, 0.4923, 0.5], ["F", "4c", 0.1204, 0.5401, 0.8184], ["F", "4c", 0.1499, 0.7467, 0.4641]], "relaxed_in": "r²SCAN", "starting_structure": "a calculated one from the Alexandria database"}, "values": {"mean_charges_e": {"Tl": 0.9, "As": 2.06, "F": -0.74}, "charges_of_unlike_sites_e": {"F1": -0.77, "F2": -0.72}, "mean_basin_volumes_Å3": {"Tl": 31.1, "As": 15.7, "F": 15.7}}, "ground_state": {"method": "r²SCAN", "program": "our DFT code", "energy_above_hull_meV_per_atom": 8, "magnetic_order": "none"}, "notes_on_the_results": {"notes": ["The basins leave out 2% of the cell, where the density is under 0.001 electrons per bohr³.", "The remaining notes are on the crystal's structure and ground state.", "The crystal lies 8 meV per atom above another structure of this formula, one built by analogy with a form of TlSbF₄, in space group P2_1/c."]}, "run_times": {"this_property": ["Our DFT code, r²SCAN single point with Bader charges (6 atoms, 320 k-points): 26 s on 4 vCPUs (Intel Xeon)."]}}